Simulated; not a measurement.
{"formula": "NaI", "space_group": "Fm-3m", "property": "the electronic and static permittivities, Born charges and optical vibrations at Γ", "method": {"name": "the dielectric response, starting from the crystal as relaxed in LDA", "program": "our DFT code", "run_in": "LDA", "as_run": ["Our DFT code calculated the response to a field and the vibrations at Γ by perturbation theory in LDA, for the relaxed crystal. The k-mesh may be coarse for the vibrations. It wasn't refined further, since a small error in their forces would change the static permittivity by under 4%."], "by_quantity": ["birefringence: LDA, of the electrons alone, at long wavelengths; in size", "refractive index: LDA, of the electrons alone, at long wavelengths"], "in_general": "Perturbation theory gives the electronic permittivity and, except in most magnets, the Born charges. Where it can't take the ground state's functional, another stands in. Harmonic vibrations give the ions' part. Against measurements, r²SCAN's electronic permittivity was typically 5% off (HSE06's 2%), at worst 31% high or 66% low, and the top frequency 3%. Across 120 crystals, r²SCAN's static permittivity was typically 4% off below 20, and 21% above. Our DFT code gives the electrons' response and force constants. A repeat uses VASP. Our own scripts take slopes where runs give only forces or Berry phases, impose symmetry and sum rules, find the modes, and apply Gonze and Lee's formulas."}, "notes": ["Our DFT code calculated the response to a field and the vibrations at Γ by perturbation theory in LDA, for the relaxed crystal. The k-mesh may be coarse for the vibrations. It wasn't refined further, since a small error in their forces would change the static permittivity by under 4%."], "structure": {"cell": {"a": 6.26}, "sites": [["Na", "4a", 0, 0, 0], ["I", "4b", 0.5, 0.5, 0.5]], "relaxed_in": "LDA", "starting_structure": "a measured one from the Crystallography Open Database"}, "values": {"electronic_permittivity": 3.63, "static_permittivity": 6.9, "refractive_index": 1.905, "birefringence": 0, "lowest_optical_vibration_at_Γ_in_cm⁻¹": 131, "highest_vibration_at_Γ_without_the_longitudinal_shift_in_cm⁻¹": 131, "highest_vibration_at_Γ_with_the_longitudinal_shift_in_cm⁻¹": 180}, "notes_on_the_results": {"notes": ["Electronic permittivity ε∞, with the ions held: 3.63. Well below the gap and above the vibrations, the mean gives a refractive index of 1.905.", "Born charges in e, as means over directions: Na +1.16, I −1.16.", "Static permittivity, with the ions free and the cell held: 6.90. The ions' part comes from the vibration at 131 cm⁻¹, whose kinetic energy is 85% Na and 15% I.", "Optical vibrations at Γ, without the longitudinal shift, in cm⁻¹: 131* (×3). Those marked * are infrared-active. With the field that a long polar wave brings, the highest frequency in any direction is 180 cm⁻¹."]}, "run_times": {"this_calculation": ["Our DFT code, LDA DFPT Γ-point phonons, permittivity and Born charges with their ground state (2 atoms, 5×5×5 k-mesh, 6×6×6 k-mesh for the field's response in a reduced basis): 21 s on 4 vCPUs (Intel Xeon)."]}}